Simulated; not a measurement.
{"series": "CH₃OH splitting across Zn–O in amorphous films", "what_changes": "the film", "about": "These values are gathered from the members' own records, and the series may have further members that aren't given here. A pair of members is compared in the methods that have both. The methods disagree on it if two put it in opposite orders, each by more than any stated margin, and it's otherwise too close to tell if one is within that margin. Signs are counted likewise. A percentage is null where the mean size is within the margin. Agreement between methods doesn't show that they're right.", "quantities": [{"quantity": "the lowest top over the free gas, in eV"}, {"quantity": "the barrier at the bond with the lowest top, in eV", "methods_and_checks": ["Plane-wave PAW DFT in VASP 6.6.1, at Γ, in periodic amorphous cells with no surface, which a learned potential quenched or annealed and DFT relaxed. The learned potential PET-MAD searched the bonds, and r²SCAN+rVV10 repeated a few. The other methods are single points at its structures. A molecule H–Y splits across a bond M–X, to give M–Y and X–H. It reacts, with no second one to help it, and energies have no zero-point term. A top is a path's highest saddle, and its barrier counts from the lowest minimum found before it, inside the film. A lowest value is among the few bonds that DFT repeated, and a typical one is a mean over about three near the potential's median. Energies over the free gas include the strain of making room in a cell of fixed volume, which a surface would spare, and which can outweigh the bonds' own energies in a dense film or for a large molecule. At a metal, Y usually ends among several cations, of which M is only one and needn't be the nearest, so a film's different bonds can give much the same products. In a silicate X may have no second Si, so that the reaction there cuts no bridge between two Si. These reactions missed our thin check against measurements: the lowest energies of reaction were about 1.1 eV (530%) too low, the measured ones lay between our lowest and typical ones, and one of three orders was wrong. In small molecules all four functionals put such tops about 0.2 eV (15%) under CCSD(T)'s, so their agreement doesn't bound the error. A typical value is also unsure by about 0.2 eV (11 to 27%), from the choice of bonds. In films with a metal, a harder search moved values by up to 0.4 eV (about half their size), and a large molecule's typical ones by far more."], "members": [{"member": "amorphous InGaZnO₄", "note": "Of the 6 bonds studied, the molecule falls apart from a start with the bond already open at 2, falls apart with no barrier once it's put there at 1 and splits at another bond first at 1. By the potential, the molecule splits at another bond first at 6 of 24 random bonds, so it may have easier ways to react. The path's stretches weren't all joined by saddles' own descents, so it may have a further hump.", "r²SCAN+rVV10": 0.01, "r²SCAN": 0.02, "rev-vdW-DF2": 0.02, "PBE0-D3(BJ)": 0.02}, {"member": "amorphous Zn₂SiO₄", "note": "Of the 6 bonds studied, the molecule splits at another bond first at 1. ", "r²SCAN+rVV10": 0.44, "r²SCAN": 0.43, "rev-vdW-DF2": 0.5, "PBE0-D3(BJ)": 0.43}], "agreement": {"margin": 0.1, "all methods": {"on_each_member's_sign": {"agree": 1, "disagree": 0, "too_close_to_tell": 1}, "on_each_pair's_order": {"agree": 1, "disagree": 0}}, "r²SCAN against r²SCAN+rVV10": {"on_each_member's_sign": {"agree": 1, "disagree": 0, "too_close_to_tell": 1}, "on_each_pair's_order": {"agree": 1, "disagree": 0}, "mean_difference": 0.0, "mean_absolute_difference_as_percent_of_the_mean_size": 4.4, "mean_absolute_difference_in_changes_between_members_as_percent_of_their_mean_size": 4.7}, "rev-vdW-DF2 against r²SCAN+rVV10": {"on_each_member's_sign": {"agree": 1, "disagree": 0, "too_close_to_tell": 1}, "on_each_pair's_order": {"agree": 1, "disagree": 0}, "mean_difference": 0.035, "mean_absolute_difference_as_percent_of_the_mean_size": 15.6, "mean_absolute_difference_in_changes_between_members_as_percent_of_their_mean_size": 11.6}, "PBE0-D3(BJ) against r²SCAN+rVV10": {"on_each_member's_sign": {"agree": 1, "disagree": 0, "too_close_to_tell": 1}, "on_each_pair's_order": {"agree": 1, "disagree": 0}, "mean_difference": 0.0, "mean_absolute_difference_as_percent_of_the_mean_size": 4.4, "mean_absolute_difference_in_changes_between_members_as_percent_of_their_mean_size": 4.7}}}, {"quantity": "the lowest energy of reaction, in eV"}, {"quantity": "a typical energy of reaction, in eV", "methods_and_checks": ["Plane-wave PAW DFT in VASP 6.6.1, at Γ, in periodic amorphous cells with no surface, which a learned potential quenched or annealed and DFT relaxed. The learned potential PET-MAD searched the bonds, and r²SCAN+rVV10 repeated a few. The other methods are single points at its structures. A molecule H–Y splits across a bond M–X, to give M–Y and X–H. It reacts, with no second one to help it, and energies have no zero-point term. A top is a path's highest saddle, and its barrier counts from the lowest minimum found before it, inside the film. A lowest value is among the few bonds that DFT repeated, and a typical one is a mean over about three near the potential's median. Energies over the free gas include the strain of making room in a cell of fixed volume, which a surface would spare, and which can outweigh the bonds' own energies in a dense film or for a large molecule. At a metal, Y usually ends among several cations, of which M is only one and needn't be the nearest, so a film's different bonds can give much the same products. In a silicate X may have no second Si, so that the reaction there cuts no bridge between two Si. These reactions missed our thin check against measurements: the lowest energies of reaction were about 1.1 eV (530%) too low, the measured ones lay between our lowest and typical ones, and one of three orders was wrong. In small molecules all four functionals put such tops about 0.2 eV (15%) under CCSD(T)'s, so their agreement doesn't bound the error. A typical value is also unsure by about 0.2 eV (11 to 27%), from the choice of bonds. In films with a metal, a harder search moved values by up to 0.4 eV (about half their size), and a large molecule's typical ones by far more."], "members": [{"member": "amorphous InGaZnO₄", "note": "It's over 3 bonds. The potential found a path of this reaction's own at only 14 of 24 random bonds. M and X stay bonded at 1 of them. A doubt at one of them: With the gas taken from the path's start, the film relaxes to a form 0.30 eV over its first, so energies over the bare film may be too high by as much. A doubt at one of them: With the gas taken from the path's start, the film relaxes to a form 0.82 eV over its first, so energies over the bare film may be too high by as much.", "r²SCAN+rVV10": 2.19, "r²SCAN": 2.75, "rev-vdW-DF2": 2.64, "PBE0-D3(BJ)": 2.38}, {"member": "amorphous Zn₂SiO₄", "note": "It's over 3 bonds. A doubt at one of them: With the gas taken from the path's start, the film relaxes to a form 0.63 eV over its first, so energies over the bare film may be too high by as much, and the barrier off by as much. A doubt at one of them: With the gas taken from the path's start, the film relaxes to a form 0.53 eV over its first, so energies over the bare film may be too high by as much, and the barrier off by as much.", "r²SCAN+rVV10": 1.92, "r²SCAN": 2.45, "rev-vdW-DF2": 2.41, "PBE0-D3(BJ)": 2.07}], "agreement": {"margin": 0.1, "all methods": {"on_each_member's_sign": {"agree": 2, "disagree": 0}, "on_each_pair's_order": {"agree": 1, "disagree": 0}}, "r²SCAN against r²SCAN+rVV10": {"on_each_member's_sign": {"agree": 2, "disagree": 0}, "on_each_pair's_order": {"agree": 1, "disagree": 0}, "mean_difference": 0.545, "mean_absolute_difference_as_percent_of_the_mean_size": 26.5, "mean_absolute_difference_in_changes_between_members_as_percent_of_their_mean_size": 11.1}, "rev-vdW-DF2 against r²SCAN+rVV10": {"on_each_member's_sign": {"agree": 2, "disagree": 0}, "on_each_pair's_order": {"agree": 1, "disagree": 0}, "mean_difference": 0.47, "mean_absolute_difference_as_percent_of_the_mean_size": 22.9, "mean_absolute_difference_in_changes_between_members_as_percent_of_their_mean_size": 14.8}, "PBE0-D3(BJ) against r²SCAN+rVV10": {"on_each_member's_sign": {"agree": 2, "disagree": 0}, "on_each_pair's_order": {"agree": 1, "disagree": 0}, "mean_difference": 0.17, "mean_absolute_difference_as_percent_of_the_mean_size": 8.3, "mean_absolute_difference_in_changes_between_members_as_percent_of_their_mean_size": 14.8}}}]}